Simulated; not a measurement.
{"formula": "WMnCoIr", "space_group": "Pmmm", "property": "electric field gradients and quadrupole couplings", "method": {"name": "r²SCAN", "program": "dft", "known_error": "These runs use the DFT code's usual PAW data, as the ground state did."}, "notes": ["The gradients are for atoms at rest. Vzz is the tensor's principal value of largest size. A coupling is the size of eQVzz/h, for the isotope's tabulated quadrupole moment Q (Stone, IAEA, INDC(NDS)-0833, 2021).", "Spin–orbit coupling is left out, which can move the gradients at and beside W and Ir. In our tests it moved some heavy elements' by next to nothing, and Bi's in Bi₂Se₃ by over half.", "We haven't compared a gradient at W with measurement, so the known error doesn't cover it.", "The gradients are those of the magnetic state, whose order, uneven filling of the orbitals or slight distortion can give a site a gradient or an asymmetry that the structure's symmetry forbids. Where it makes a site's atoms differ, the largest is given. An NQR line leaves out the hyperfine field of that order, which would split it.", "The remaining notes are on the crystal's structure and ground state.", "r²SCAN puts the magnetic metals Cr, Fe and Co too low in energy beside many of their compounds, so one that has been made can seem unstable, most of all where that element is among its competing phases.", "r²SCAN can give a metal moments that are too large, or that the real one lacks, and can choose the wrong order."], "caution": "Some of these results are doubtful; see the notes after them.", "structure": {"cell": {"a": 3.663, "b": 3.786, "c": 3.789}, "sites": [["W", "1a", 0, 0, 0], ["Mn", "1f", 0.5, 0.5, 0], ["Co", "1d", 0.5, 0, 0.5], ["Ir", "1g", 0, 0.5, 0.5]], "relaxed_in": "r²SCAN", "starting_structure": "a calculated one from the Alexandria database"}, "values": {"sites": {"W": {"Vzz_1e21_V_per_m2": 5.29, "asymmetry": 0.96}, "Mn": {"Vzz_1e21_V_per_m2": 2.99, "asymmetry": 0.57, "isotope": "55Mn", "quadrupole_coupling_size_MHz": 23.8, "highest_NQR_line_MHz": 6.76}, "Co": {"Vzz_1e21_V_per_m2": -0.74, "asymmetry": 0.08, "isotope": "59Co", "quadrupole_coupling_size_MHz": 7.53, "highest_NQR_line_MHz": 1.61}, "Ir": {"Vzz_1e21_V_per_m2": 8.16, "asymmetry": 0.72, "Vzz_axis": "along a", "isotope": "191Ir", "quadrupole_coupling_size_MHz": 161, "highest_NQR_line_MHz": 87.1}}}, "ground_state": {"method": "r²SCAN", "program": "dft", "energy_above_hull_meV_per_atom": 151, "magnetic_order": "ferrimagnetic"}, "notes_on_the_results": {"notes": ["By Löwdin's projections in the DFT code, Ir's d orbitals hold 7.94 electrons, and dxy + dx²−y² − (dxz + dyz)/2 − dz² is −0.08, with z along the axis of Vzz. These counts move charge from anions to cations, so they compare only between sites with like neighbours, and to about 0.03 electron. A positive imbalance makes Vzz more positive, but uneven p orbitals, which aren't counted, often outweigh it.", "The gradient at Ir is less sure than the known error says.", "At W, Mn and Co, a coarser mesh of k-points may change the gradient by up to a quarter, or by 0.04 × 10²¹ V/m² where it is small.", "Where the asymmetry is near 1, Vzz's sign and axis say little."]}, "run_times": {"this_property": ["r²SCAN single point with electric field gradients (4 atoms, 18,522 k-points, spin-polarised): 2.4 min on 16 vCPUs (Intel Xeon).", "r²SCAN single point with electric field gradients on a coarser k-mesh as a check (4 atoms, 7,200 k-points, spin-polarised): 4.9 min on 16 vCPUs (Intel Xeon).", "r²SCAN single point (4 atoms, 4,056 k-points, spin-polarised): 44 s on 16 vCPUs (AMD EPYC).", "Together these used 2.1 vCPU-hours."]}}